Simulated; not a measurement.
{"formula": "Al7BN8", "space_group": "Cm", "property": "a dopant's or impurity's charge states, levels and formation energy", "of": {"defect": "Au on B's site"}, "series": ["Guests on B's site in Al7BN8 (Cm)", "Au on B's site in different crystals"], "results": {"r²SCAN": {"method": {"name": "r²SCAN supercell at one k-point, searched from several starting structures in PBEsol, corrected for its size, and set against HSE06's band edges, with the energies of the states that are stable or nearly so from a larger supercell of 240 atoms", "program": "VASP 6.6.1 for the supercells and the alignment of the band edges, and our DFT code for the host's permittivities, gap in HSE06 and competing phases, with our own scripts for the search, the relaxations and the size correction", "known_error": "As it's run here, against 33 measured levels of 4d and 5d metals on a site (21 in Si or Ge), this method was 0.18 eV off on average, or 14% of the gap (35% at worst), and mostly too high, where guessing mid-gap is 26% off. Any that it didn't find in the gap (5) count as at its edge. That passed our mark. The tests of the method as it's run here weren't blind: the calculation, and our rules for which values count, were refined after results on those cases had been seen, though nothing was fitted to them. Formation energies were checked only for 8 interstitial 3d metals in Si, and were 0.43 eV (16%) from measured ones on average, and mostly too low.", "formation_energies": "They are VASP's, all lowered by 0.06 eV, which is our DFT code's difference from it on single points at a charge of −2, each with its own elements. That is because VASP's PAW files here are lighter."}, "values": {"host_band_gap_in_HSE06_eV": 5.08, "stable_charges": [2, 1, 0, -1, -2], "transition_levels": [{"charges": "+2/+1", "above_valence_band_eV": 0.27, "below_conduction_band_eV": 4.82}, {"charges": "+1/0", "above_valence_band_eV": 1.02, "below_conduction_band_eV": 4.06}, {"charges": "0/-1", "above_valence_band_eV": 1.73, "below_conduction_band_eV": 3.36}, {"charges": "-1/-2", "above_valence_band_eV": 2.54, "below_conduction_band_eV": 2.54}], "formation_energy_with_fermi_level_at_valence_band_top_eV": {"+2": 2.15, "+1": 2.41, "0": 3.44, "-1": 5.16, "-2": 7.7}, "formation_energy_with_fermi_level_in_mid_gap_eV": 2.62, "growth_for_these_energies": {"favours_the_defect": "most", "chemical_potentials_from_elements_at_0_K_eV": {"Au": 0.0, "B": -1.72}, "in_equilibrium_with": ["the phases into which the crystal would decompose, in its place", "elemental Au", "N₂ gas at 1000 K and 1 bar", "solid BN from the Materials Project"]}, "unpaired_electrons": {"+2": 2, "+1": null, "0": null, "-1": 1, "-2": 0}, "capture_of_a_carrier": {"charge_before": -1, "captures": "electron", "zero_phonon_line_eV": 2.54, "relaxation_energy_eV": 0.67, "mean_phonon_energy_meV": 73, "huang_rhys_factor": 9.2, "classical_barrier_to_nonradiative_capture_eV": 1.3, "emission_peak_if_radiative_eV": 1.87, "emission_width_at_300_K_eV": 0.55}}, "bader_charges": {"method": "Bader's partition of r²SCAN's density in our DFT code, on VASP's structures and spins, in units of e. They are usually much smaller than formal charges.", "by_the_cell's_charge": {"+2": {"guest": 0.81, "atom_that_it_replaces": 2.16, "nearest_neighbours": [{"element": "N", "count": 4, "mean_charge": -1.86, "in_the_perfect_crystal": -2.41}]}, "+1": {"guest": 0.71, "atom_that_it_replaces": 2.16, "nearest_neighbours": [{"element": "N", "count": 4, "mean_charge": -1.97, "in_the_perfect_crystal": -2.41}]}, "0": {"guest": 0.58, "atom_that_it_replaces": 2.16, "nearest_neighbours": [{"element": "N", "count": 4, "mean_charge": -2.1, "in_the_perfect_crystal": -2.41}]}, "−1": {"guest": 0.35, "atom_that_it_replaces": 2.16, "nearest_neighbours": [{"element": "N", "count": 4, "mean_charge": -2.19, "in_the_perfect_crystal": -2.41}]}, "−2": {"guest": 0.06, "atom_that_it_replaces": 2.16, "nearest_neighbours": [{"element": "N", "count": 4, "mean_charge": -2.28, "in_the_perfect_crystal": -2.41}]}}}, "second_code": {"method": "Our DFT code repeated the stable states in r²SCAN as single points on VASP's structures and spins, with its own PAW files and its own energies of the elements. It then searched each for a lower electronic state, with the spin free and the atoms held. The structures, the band edges, any change in a larger supercell and any hydrogen-like estimate are taken from the first calculation, so those aren't checked.", "levels_above_valence_band": {"(+2/+1)": {"VASP_eV": 0.27, "dft_eV": 0.27, "difference_as_percent_of_the_gap": 0.0}, "(+1/0)": {"VASP_eV": 1.02, "dft_eV": 1.0, "difference_as_percent_of_the_gap": -0.5}, "(0/−1)": {"VASP_eV": 1.73, "dft_eV": 1.73, "difference_as_percent_of_the_gap": 0.0}, "(−1/−2)": {"VASP_eV": 2.54, "dft_eV": 2.52, "difference_as_percent_of_the_gap": -0.4}}, "formation_energy_from_the_elements_in_mid_gap": {"VASP_eV": 4.39, "dft_eV": 4.33, "difference_as_percent": -1.4}, "search_by_charge": {"+2": "It found no state more than 0.05 eV lower.", "+1": "It found no state more than 0.05 eV lower.", "0": "It found no state more than 0.05 eV lower.", "−1": "It found no state more than 0.05 eV lower.", "−2": "It found no state more than 0.05 eV lower."}}, "g0w0": {"method": "Our DFT code ran G₀W₀ from r²SCAN, without spin–orbit coupling, on the host's own cell, with a k-mesh of 3×3×3, and on the defect's closed shells, with the supercell's 96 sites and one k-point. A closed shell's quasiparticle gives the level with the atoms held, and our own code corrects that for the cell's size, taking its charge as a point. VASP's energy of the relaxation that follows is added where an electron leaves, and subtracted where one arrives. A level that takes several electrons at once is the mean of its steps. These levels weren't converged in the cell's size or checked against measurements, and a d or f level can depend strongly on the functional from which G₀W₀ starts.", "host's_gap_eV": 5.84, "levels": {"(+1/0)": {"r²SCAN's_level_as_percent_of_HSE06's_gap": 20, "doubt": "Our DFT code warned of this quasiparticle, or it mixes several of r²SCAN's orbitals.", "G₀W₀'s_level_above_its_valence_band_eV": 1.11, "as_percent_of_its_gap": 19, "steps": [{"from_charge": 0, "to_charge": 1, "G₀W₀'s_level_with_the_atoms_held_eV": 0.67, "r²SCAN's_relaxation_energy_eV": 0.44}]}, "(0/−1)": {"r²SCAN's_level_as_percent_of_HSE06's_gap": 34, "G₀W₀'s_level_above_its_valence_band_eV": 1.81, "as_percent_of_its_gap": 31, "steps": [{"from_charge": 0, "to_charge": -1, "G₀W₀'s_level_with_the_atoms_held_eV": 2.54, "r²SCAN's_relaxation_energy_eV": 0.72, "change_in_a_larger_supercell_eV": -0.01}]}, "(−1/−2)": {"r²SCAN's_level_as_percent_of_HSE06's_gap": 50, "G₀W₀'s_level_above_its_valence_band_eV": 2.65, "as_percent_of_its_gap": 45, "steps": [{"from_charge": -2, "to_charge": -1, "G₀W₀'s_level_with_the_atoms_held_eV": 2.18, "r²SCAN's_relaxation_energy_eV": 0.65, "change_in_a_larger_supercell_eV": -0.18}]}}}}, "HSE06": {"method": {"name": "HSE06 supercell at one k-point, with the atoms relaxed from where r²SCAN left them after a search in PBEsol, and also from where the other hybrid did, and corrected for its size, with r²SCAN's changes of energy in a larger supercell of 240 atoms", "program": "Our DFT code, after the semilocal runs in VASP 6.6.1, with our own scripts for the search, the relaxations and the size correction", "known_error": "As it's run here, against 33 measured levels of 4d and 5d metals on a site (21 in Si or Ge), this method was 0.12 eV off on average, or 10% of the gap (32% at worst), and mostly too high, where guessing mid-gap is 26% off. Any that it didn't find in the gap (6) count as at its edge. That passed our mark. The tests of the method as it's run here weren't blind: the calculation, and our rules for which values count, were refined after results on those cases had been seen, though nothing was fitted to them."}, "values": {"host_band_gap_eV": 5.04, "stable_charges": [1, 0, -1, -2], "transition_levels": [{"charges": "+1/0", "above_valence_band_eV": 0.73, "below_conduction_band_eV": 4.32}, {"charges": "0/-1", "above_valence_band_eV": 1.49, "below_conduction_band_eV": 3.56}, {"charges": "-1/-2", "above_valence_band_eV": 2.3, "below_conduction_band_eV": 2.75}], "capture_of_a_carrier": {"charge_before": -1, "captures": "electron", "zero_phonon_line_eV": 2.75, "relaxation_energy_eV": 0.72, "mean_phonon_energy_meV": 75, "huang_rhys_factor": 9.6, "classical_barrier_to_nonradiative_capture_eV": 1.42, "emission_peak_if_radiative_eV": 2.03, "emission_width_at_300_K_eV": 0.58}}}, "DD-RSH-CAM": {"method": {"name": "DD-RSH-CAM supercell at one k-point, with the atoms relaxed from where r²SCAN left them after a search in PBEsol, and corrected for its size, with r²SCAN's changes of energy in a larger supercell of 240 atoms", "program": "Our DFT code, after the semilocal runs in VASP 6.6.1, with our own scripts for the search, the relaxations and the size correction", "known_error": "As it's run here, against 31 measured levels of 4d and 5d metals on a site (21 in Si or Ge), this method was 0.17 eV off on average, or 13% of the gap (32% at worst), and mostly too high, where guessing mid-gap is 25% off. Any that it didn't find in the gap (6) count as at its edge. That passed our mark. It gave no value for 2 more. The tests of the method as it's run here weren't blind: the calculation, and our rules for which values count, were refined after results on those cases had been seen, though nothing was fitted to them."}, "values": {"host_band_gap_eV": 5.89, "stable_charges": [2, 1, 0, -1, -2], "transition_levels": [{"charges": "+2/+1", "above_valence_band_eV": 0.33, "below_conduction_band_eV": 5.57}, {"charges": "+1/0", "above_valence_band_eV": 1.27, "below_conduction_band_eV": 4.63}, {"charges": "0/-1", "above_valence_band_eV": 1.94, "below_conduction_band_eV": 3.95}, {"charges": "-1/-2", "above_valence_band_eV": 2.77, "below_conduction_band_eV": 3.12}], "capture_of_a_carrier": {"charge_before": -1, "captures": "electron", "zero_phonon_line_eV": 3.12, "relaxation_energy_eV": 0.71, "mean_phonon_energy_meV": 76, "huang_rhys_factor": 9.4, "classical_barrier_to_nonradiative_capture_eV": 2.05, "emission_peak_if_radiative_eV": 2.41, "emission_width_at_300_K_eV": 0.58}}}}, "agreement": "The functionals r²SCAN, HSE06 and DD-RSH-CAM agree that this defect can turn positive (a donor level) or negative (an acceptor level), but not on its charges: in r²SCAN and DD-RSH-CAM it is stable at a charge of +2, +1, 0, −1 and −2; in HSE06 at +1, 0, −1 and −2. A level counts here however deep it is, and needn't dope the crystal. Of the levels that can be compared, (+1/0) differs most: r²SCAN, HSE06 and DD-RSH-CAM put it 20%, 14% and 22% of the way up their gaps, and differ by 8% of the gap. These results aren't independent: the hybrids start from r²SCAN's structures and spins, or from each other's, and try no other charge, and r²SCAN takes HSE06's band edges. At a charge of +1 and 0 the two hybrids ended in different structures. Each tried the other's only where its notes say so, and no value of r²SCAN's comes from either. At a charge of +1 their spins differ, with a net moment of 1 μB in r²SCAN, 1 μB in HSE06 and 3 μB in DD-RSH-CAM. At a charge of 0 their spins differ, with a net moment of 0 μB in r²SCAN, 0 μB in HSE06 and 2 μB in DD-RSH-CAM.", "formation_energy_from_the_elements_in_mid_gap": {"about": "The guest comes from its element at 0 K, and any atom that it replaces returns to its own, so no compound limits their chemical potentials. The Fermi level is in the middle of HSE06's gap, and each method has its own lowest charge there. The elements have r²SCAN's structures and magnetic orders in each method, but for weak moments and moves worth under 0.05 eV, and any change that r²SCAN found in a larger supercell is added in each. Unless it's noted otherwise, the r²SCAN and rev-vdW-DF2 values are VASP's, shifted by our DFT code's difference from it on single points in r²SCAN. The HSE06 value comes from the same code and supercells as its levels, with no dispersion forces. The rev-vdW-DF2 value comes from single points in VASP on r²SCAN's structures and spins, at each charge within 0.5 eV of the lowest in r²SCAN. HSE06's and rev-vdW-DF2's formation energies haven't been checked against measurements.", "r²SCAN": {"program": "VASP, shifted towards our DFT code", "charge": -2, "energy_eV": 4.33}, "HSE06": {"program": "our DFT code", "charge": -2, "energy_eV": 4.12, "by_charge_with_fermi_level_at_valence_band_top_eV": {"+1": 4.65, "0": 5.38, "−1": 6.87, "−2": 9.16}}, "rev-vdW-DF2": {"program": "VASP, shifted towards our DFT code", "charge": -2, "energy_eV": 4.31}, "agreement": {"on_the_sign": "they agree", "spread_eV": 0.21, "spread_as_percent_of_the_mean_size": 5}}, "explaining_quantities": {"about": "These are for the first supercell, and the charges that came out stable, except those whose energy is only an estimate. Each functional relaxes from the last one's structure, and stops once it's predicted to gain under 8 meV more (16 in r²SCAN, after its first step), so distances may be a few hundredths of an Å off its own minimum, or still the last one's. One k-point can split bonds that should be equal, by as much as 6% for a soft centre in a narrow gap, and so a splitting of that size doesn't show a real distortion. A guest's move off its site may be false too. Orbitals are Kohn–Sham ones at the supercell's one k-point, which misses the band edges, and count from that functional's own valence-band top with no correction for the cell's charge, so they aren't transition levels. The nearest atoms needn't all be bonded.", "host_band_edges_on_r²SCAN's_structure_with_the_mean_potentials_aligned": {"r²SCAN": {"valence_band_top_eV": 0.0, "conduction_band_bottom_eV": 4.35}, "HSE06": {"valence_band_top_eV": -0.65, "conduction_band_bottom_eV": 4.43}}, "host_static_permittivity_in_r²SCAN_principal_values": [8.9, 9.5, 9.6], "r²SCAN": {"moments_and_shares": "within VASP's atomic spheres", "nearest_atoms_of_the_replaced_atom_Å": {"N": [1.63, 1.68, 1.71, 1.71]}, "by_charge": {"+2": {"nearest_atoms_Å": {"N": [2.08, 2.14, 2.14, 2.15]}, "guest_off_its_site_Å": 0.23, "largest_move_of_a_host_atom_Å": 0.51, "the_cell's_moment_μB": 2, "moment_on_the_guest_μB": 0.39, "highest_filled_orbital": {"eV": -0.26, "percent_on_the_guest": 1}, "lowest_empty_orbital": {"eV": 0.17, "percent_on_the_guest": 32}}, "+1": {"is_settled": false, "nearest_atoms_Å": {"N": [2.11, 2.11, 2.12, 2.3, 2.61]}, "guest_off_its_site_Å": 0.33, "largest_move_of_a_host_atom_Å": 0.57, "the_cell's_moment_μB": 1, "moment_on_the_guest_μB": 0.19, "highest_filled_orbital": {"eV": -0.04, "percent_on_the_guest": 30}, "lowest_empty_orbital": {"eV": 0.67, "percent_on_the_guest": 34}}, "0": {"is_settled": false, "nearest_atoms_Å": {"N": [2.1, 2.22, 2.23, 2.25, 2.57]}, "guest_off_its_site_Å": 0.27, "largest_move_of_a_host_atom_Å": 0.61, "the_cell's_moment_μB": 0, "highest_filled_orbital": {"eV": 0.44, "percent_on_the_guest": 35}, "lowest_empty_orbital": {"eV": 1.1, "percent_on_the_guest": 43}}, "-1": {"nearest_atoms_Å": {"N": [2.18, 2.24, 2.25, 2.29]}, "guest_off_its_site_Å": 0.16, "largest_move_of_a_host_atom_Å": 0.61, "the_cell's_moment_μB": 1, "moment_on_the_guest_μB": 0.34, "highest_filled_orbital": {"eV": 0.88, "percent_on_the_guest": 43}, "lowest_empty_orbital": {"eV": 1.64, "percent_on_the_guest": 48}}, "-2": {"nearest_atoms_Å": {"N": [2.24, 2.3, 2.3, 2.4]}, "guest_off_its_site_Å": 0.17, "largest_move_of_a_host_atom_Å": 0.66, "the_cell's_moment_μB": 0, "highest_filled_orbital": {"eV": 1.43, "percent_on_the_guest": 50}, "lowest_empty_orbital": {"eV": 5.0, "percent_on_the_guest": 26}}}}, "HSE06": {"moments_and_shares": "Hirshfeld's and Voronoi's, in our DFT code", "nearest_atoms_of_the_replaced_atom_Å": {"N": [1.63, 1.68, 1.71, 1.71]}, "by_charge": {"+1": {"nearest_atoms_Å": {"N": [2.09, 2.09, 2.09, 2.34, 2.55]}, "guest_off_its_site_Å": 0.38, "largest_move_of_a_host_atom_Å": 0.56, "the_cell's_moment_μB": 1, "moment_on_the_guest_μB": 0.18, "highest_filled_orbital": {"eV": -0.12, "percent_on_the_guest": 18}, "lowest_empty_orbital": {"eV": 1.45, "percent_on_the_guest": 21}}, "0": {"nearest_atoms_Å": {"N": [2.07, 2.21, 2.21, 2.23, 2.52]}, "guest_off_its_site_Å": 0.29, "largest_move_of_a_host_atom_Å": 0.61, "the_cell's_moment_μB": 0, "highest_filled_orbital": {"eV": 0.42, "percent_on_the_guest": 22}, "lowest_empty_orbital": {"eV": 2.02, "percent_on_the_guest": 33}}, "-1": {"nearest_atoms_Å": {"N": [2.16, 2.24, 2.24, 2.28]}, "guest_off_its_site_Å": 0.15, "largest_move_of_a_host_atom_Å": 0.61, "the_cell's_moment_μB": 1, "moment_on_the_guest_μB": 0.39, "highest_filled_orbital": {"eV": 0.86, "percent_on_the_guest": 28}, "lowest_empty_orbital": {"eV": 2.5, "percent_on_the_guest": 38}}, "-2": {"nearest_atoms_Å": {"N": [2.23, 2.29, 2.3, 2.37]}, "guest_off_its_site_Å": 0.14, "largest_move_of_a_host_atom_Å": 0.65, "the_cell's_moment_μB": 0, "highest_filled_orbital": {"eV": 1.42, "percent_on_the_guest": 35}, "lowest_empty_orbital": {"eV": 5.79, "percent_on_the_guest": 8}}}}, "DD-RSH-CAM": {"moments_and_shares": "Hirshfeld's and Voronoi's, in our DFT code", "nearest_atoms_of_the_replaced_atom_Å": {"N": [1.63, 1.68, 1.71, 1.71]}, "by_charge": {"+2": {"nearest_atoms_Å": {"N": [2.05, 2.15, 2.17, 2.18]}, "guest_off_its_site_Å": 0.24, "largest_move_of_a_host_atom_Å": 0.54, "the_cell's_moment_μB": 2, "moment_on_the_guest_μB": 0.31, "highest_filled_orbital": {"eV": -0.29, "percent_on_the_guest": 0}, "lowest_empty_orbital": {"eV": 1.93, "percent_on_the_guest": 31}}, "+1": {"nearest_atoms_Å": {"N": [2.12, 2.18, 2.19, 2.19]}, "guest_off_its_site_Å": 0.08, "largest_move_of_a_host_atom_Å": 0.52, "the_cell's_moment_μB": 3, "moment_on_the_guest_μB": 0.71, "highest_filled_orbital": {"eV": -0.13, "percent_on_the_guest": 15}, "lowest_empty_orbital": {"eV": 2.4, "percent_on_the_guest": 23}}, "0": {"nearest_atoms_Å": {"N": [2.16, 2.17, 2.19, 2.27]}, "guest_off_its_site_Å": 0.23, "largest_move_of_a_host_atom_Å": 0.59, "the_cell's_moment_μB": 2, "moment_on_the_guest_μB": 0.56, "highest_filled_orbital": {"eV": 0.52, "percent_on_the_guest": 22}, "lowest_empty_orbital": {"eV": 2.74, "percent_on_the_guest": 27}}, "-1": {"nearest_atoms_Å": {"N": [2.17, 2.25, 2.26, 2.29]}, "guest_off_its_site_Å": 0.15, "largest_move_of_a_host_atom_Å": 0.62, "the_cell's_moment_μB": 1, "moment_on_the_guest_μB": 0.38, "highest_filled_orbital": {"eV": 0.87, "percent_on_the_guest": 24}, "lowest_empty_orbital": {"eV": 3.45, "percent_on_the_guest": 37}}, "-2": {"nearest_atoms_Å": {"N": [2.26, 2.31, 2.32, 2.38]}, "guest_off_its_site_Å": 0.12, "largest_move_of_a_host_atom_Å": 0.66, "the_cell's_moment_μB": 0, "highest_filled_orbital": {"eV": 1.4, "percent_on_the_guest": 30}, "lowest_empty_orbital": {"eV": 6.69, "percent_on_the_guest": 8}}}}}, "structure": {"host": {"relaxed_in": "r²SCAN", "relaxed_by": "our DFT code", "cell": {"a": 9.766, "b": 6.092, "c": 7.183, "beta": 132.7}, "sites": [["Al", "2a", 0, 0, 0], ["Al", "2a", 0.0951, 0, 0.6771], ["Al", "2a", 0.5158, 0, 0.004], ["Al", "4b", 0.2637, 0.2519, 0.5113], ["Al", "4b", 0.3422, 0.2447, 0.1726], ["B", "2a", 0.5887, 0, 0.6741], ["N", "2a", 0.3234, 0, 0.0039], ["N", "2a", 0.4203, 0, 0.671], ["N", "2a", 0.7938, 0, 0.9766], ["N", "2a", 0.9055, 0, 0.6749], ["N", "4b", 0.0727, 0.2707, 0.5221], ["N", "4b", 0.1504, 0.2458, 0.1743]], "starting_structure": "an ordered model of a disordered alloy, made by putting other elements into a structure from the Materials Project or the Crystallography Open Database and relaxing it with the learned potential PET-OMat"}, "defect_in_r²SCAN": {"supercell_vectors_Å": [[9.766, 0.0, 0.005], [4.883, -9.137, 0.003], [-0.018, 0.0, -10.558]], "the_16_nearest_atoms_from_the_guest_by_charge_Å": {"+2": [["N", -2.08, 0.0, 0.02], ["N", 0.49, 1.82, -1.02], ["N", 0.4, -0.01, 2.11], ["N", 0.49, -1.83, -1.02], ["N", 2.64, 0.0, 0.03], ["Al", 2.27, -0.01, 1.88], ["Al", 2.38, 1.62, -0.89], ["Al", 2.37, -1.62, -0.89], ["Al", -0.22, 1.55, -2.74], ["Al", -0.22, -1.56, -2.74], ["Al", -0.21, 3.18, 0.06], ["Al", -0.21, -3.19, 0.06], ["Al", -2.62, 0.0, 1.85], ["Al", -0.22, 1.63, 2.78], ["Al", -2.69, 1.58, -0.86], ["Al", -0.22, -1.65, 2.78]], "+1, not settled": [["N", -2.1, 0.01, 0.15], ["N", 0.45, -1.89, -0.84], ["N", 0.45, 1.9, -0.83], ["N", 0.37, 0.01, 2.27], ["N", 2.6, 0.01, 0.17], ["Al", 2.31, -1.63, -0.73], ["Al", 2.31, 1.65, -0.73], ["Al", 2.22, 0.01, 2.02], ["Al", -0.25, -1.57, -2.55], ["Al", -0.25, 1.58, -2.55], ["Al", -0.24, -3.2, 0.22], ["Al", -2.72, -1.57, -0.7], ["Al", -2.72, 1.59, -0.7], ["Al", -0.24, 3.21, 0.22], ["Al", -2.63, 0.01, 1.97], ["N", 0.4, 0.01, -3.31]], "0, not settled": [["N", -2.09, 0.0, 0.04], ["N", 0.46, -1.92, -1.03], ["N", 0.46, 1.92, -1.03], ["N", 0.36, 0.0, 2.22], ["N", 2.57, 0.0, 0.06], ["Al", 2.17, 0.0, 1.93], ["Al", 2.28, -1.63, -0.87], ["Al", 2.28, 1.63, -0.87], ["Al", -0.24, 1.57, -2.68], ["Al", -0.24, -1.56, -2.68], ["Al", -0.23, -3.17, 0.08], ["Al", -0.23, 3.18, 0.08], ["Al", -2.62, 0.0, 1.85], ["Al", -2.7, -1.57, -0.82], ["Al", -2.7, 1.57, -0.82], ["Al", -0.24, -1.61, 2.8]], "-1": [["N", -2.17, 0.0, 0.08], ["N", 0.63, -1.91, -0.99], ["N", 0.64, 1.91, -0.99], ["N", 0.53, 0.0, 2.23], ["N", 2.88, 0.0, 0.1], ["Al", 2.33, 0.0, 1.91], ["Al", 2.44, -1.58, -0.81], ["Al", 2.44, 1.59, -0.81], ["Al", -0.09, -1.55, -2.62], ["Al", -0.09, 1.56, -2.62], ["Al", -2.59, -1.57, -0.78], ["Al", -2.59, 1.58, -0.78], ["Al", -2.52, 0.0, 1.89], ["Al", -0.09, -3.15, 0.11], ["Al", -0.08, 3.15, 0.11], ["Al", -0.09, -1.59, 2.82]], "-2": [["N", -2.24, 0.01, 0.15], ["N", 0.83, -1.93, -0.92], ["N", 0.82, 1.94, -0.92], ["N", 0.7, 0.0, 2.3], ["Al", 0.05, -1.54, -2.51], ["Al", 0.05, 1.55, -2.51], ["Al", -2.46, -1.57, -0.7], ["Al", -2.46, 1.58, -0.7], ["Al", -2.4, 0.01, 1.95], ["N", 3.11, 0.01, 0.18], ["Al", 2.6, -1.56, -0.72], ["Al", 2.6, 1.57, -0.72], ["Al", 0.06, -3.13, 0.18], ["Al", 0.06, 3.13, 0.18], ["Al", 2.49, 0.01, 1.96], ["Al", 0.06, -1.57, 2.87]]}}}, "notes": {"on all the methods": ["Charges from +2 to −2 were calculated, in a supercell of 96 atoms whose images lie 9.8 Å apart. There, at one mean-value k-point, away from Γ, VASP relaxed 57 defect structures with PBEsol, and then, with r²SCAN, the best at each charge that the defect held. A relaxation stops, often at its first step in the second functional, once it is predicted to gain under 4 meV more in the first or 8 meV in the second (16 after its first step), and that gain is counted. One that runs out of steps may have up to 50 meV left. The size correction (after Kumagai and Oba) uses a static permittivity of 8.9 to 9.6 by axis. Of the structures in PBEsol, 28 began from random distortions, at charges of +2, +1, 0, −1 and −2, and one of these came to no usable end. Where PBEsol left other forms near the best there, the lowest few were relaxed in r²SCAN too. Last, three in PBEsol began from the best structure of a nearby charge. That stage found no clearly lower state that is counted. Since the first supercell's size can decide between close structures, one more of them, at a charge of −2, was relaxed in r²SCAN in a larger one too. No clearly lower state came of that.", "An electron that might trap itself beside it wasn't sought.", "Only the nearest neighbours are listed, so longer bonds may be left out.", "Every value leaves out spin–orbit coupling, which in r²SCAN hardly changes the host's gap. It is strong in the 5d shell of Au, so any level or spin that involves that shell is less sure.", "The host was relaxed with its symmetry kept. On a coarser k-mesh that both codes took, VASP's gap with the supercell's PAW files differs from our DFT code's in HSE06 by −0.005 eV (−0.1%), and in DD-RSH-CAM by −0.019 eV (−0.3%).", "DD-RSH-CAM's share of exact exchange comes from the electronic permittivity in r²SCAN, and wasn't made self-consistent. Fitted to the screening in the random-phase approximation on r²SCAN's bands, its inverse range is 1.45 Å⁻¹.", "The search can still miss a lower structure. In 91 settled defects of a random sample, twelve further random starting structures at each charge that they held lowered the least energy at some Fermi level by over 0.1 eV in 11, in r²SCAN's first supercell. The median of those falls was 0.4 eV (17% of the gap), and the largest 1.9 eV. Counting unstable charges too, 27 of 424 states fell by over 0.1 eV. This record's values include no such further random structures.", "To scale any error here, 0.1 eV is 2% of this crystal's gap in HSE06. The tests and other runs of ours that the methods' notes cite mostly used earlier builds of the programs."], "on r²SCAN": ["Aligned by the mean electrostatic potential, HSE06's valence-band top lies 0.65 eV below r²SCAN's, and its conduction-band bottom 0.08 eV above r²SCAN's, whose gap is 4.35 eV with the supercell's settings. Unless it is said below, a deep level stays put while those edges move, so its depth changes by that edge's shift.", "With r²SCAN, VASP also relaxed the states that are stable or nearly so in a larger supercell, of 240 atoms whose images lie 14.4 Å apart, and corrected them likewise. That changed their energies by −0.25 eV at +2, −0.15 eV at +1, −0.15 eV at 0, −0.16 eV at −1 and −0.35 eV at −2. The results include those changes, while the structures and the relaxation that follows a capture are the first cell's. Any other charge takes the change of the nearest one that was repeated. Counting from the valence-band top, the first cell alone gave (+2/+1) at 0.16 eV; (+1/0) at 1.02 eV; (0/−1) at 1.74 eV; (−1/−2) at 2.72 eV. A still larger cell might move (+2/+1), (−1/−2) and the formation energy by up to as much again, either way.", "At a charge of 0, it has 4 N at 2.10 to 2.25 Å, where B had 4 N at 1.63 to 1.71 Å, and lies 0.3 Å off the site. At a charge of −1, with one unpaired electron and 66% of the atoms' spin on one Au and one N, it has 4 N at 2.18 to 2.29 Å, where B had 4 N at 1.63 to 1.71 Å. At a charge of +1, with one unpaired electron and 67% of the atoms' spin on one N and one Au, it has 4 N at 2.11 to 2.30 Å, where B had 4 N at 1.63 to 1.71 Å, and lies 0.3 Å off the site. At a charge of +2, with two unpaired electrons and 75% of the atoms' spin on one Au and three N, it has 4 N at 2.08 to 2.15 Å, where B had 4 N at 1.63 to 1.71 Å. At a charge of −2, it has 4 N at 2.24 to 2.40 Å, where B had 4 N at 1.63 to 1.71 Å.", "These energies put the crystal 135 meV per atom above its competing phases of other formulas, so it is taken as level with them, which narrows the chemical potentials' range or fixes them.", "At a charge of −1 the defect can capture an electron from the conduction-band bottom, which frees 2.54 eV. The atoms then move, by 2.5 amu^½ Å in mass-weighted distance, and give 0.67 eV to phonons, so the emission peaks at 1.87 eV. Of that relaxation, 0.23 eV is the correction for the cell's size, mostly for the ions' polarisation beyond it. The motion and its forces are only those within the cell. By the forces that set off that motion, the phonons' mean energy is 73 meV, and so the Huang–Rhys factor is 9.2. That makes the band 0.52 eV wide at half its height in the cold, and 0.55 eV at 300 K. The two states' parabolas cross 1.3 eV up, which is the classical barrier to capture without light. Any error in HSE06's gap passes into these energies. Stiff modes rule the phonons' mean energy, so the Huang–Rhys factor is a lower bound. This isn't the light of a transition within Au's own d or f shells, which wasn't calculated. The electron is taken from its band's edge, though by this method it first traps itself in this crystal, by perhaps 0.32 eV, which would lower the zero-phonon line by as much. In our tests of an earlier version of this method in GaN, emission peaks were 0.15 to 0.9 eV too low, or 4 to 26% of its gap.", "Where Au has a partly filled d or f shell, its levels are less sure, since r²SCAN misplaces such a shell. The spin isn't settled, since in the first supercell, with three unpaired electrons the charge of +1 lies only about 0.07 eV higher than with one; and with two unpaired electrons the charge of 0 lies only about 0.02 eV higher than with none. That near the valence-band top, and at so high a charge, (+2/+1) may not lie in the gap at all, given the error of the correction for the cell's size. No sure result came of the search for a distortion that traps a hole at a charge of 0, so a lower state at a charge of +1 may have been missed.", "These further numbers aren't settled. At a charge of +1 the search for a trapped hole found one that is bound by 0.91 eV, but its level reached the gap's other edge, where this method can't follow it. The distortion that traps the hole costs 0.41 eV, so that its light would peak at 3.77 eV.", "N₂ is taken as no richer than at 1000 K and 1 bar, and all else is at 0 K. With the Fermi level less than 1.23 eV below the conduction-band bottom its energy is below zero, so it would form until it had pushed the Fermi level back. No growth is in equilibrium with so unstable a crystal. ", "The supercell's shape and volume were held, and the strain around this Au reaches its images, so the formation energies may be too high or too low.", "The level (+2/+1) lies inside r²SCAN's own valence band, and would leave the gap if it moved with that edge to HSE06's. HSE06 often makes so wide a gap too narrow, by a few tenths of an eV or, in the widest, by over 2 eV, so levels may lie further from one edge or both than is given, and one just inside the true gap may be missed. The edges' error also passes into the formation energies of charged states, and of those with a shallow or localised carrier.", "The chemical potentials rest on energies at 0 K in r²SCAN, by our DFT code, of the elements, the host and any competing phases, each relaxed within its symmetry and searched for lower magnetic states in small cells. Those phases were picked from lists of known and predicted crystals by earlier calculations and learned potentials' estimates, so one may have been missed. Unmeasured cells that seem to be only the host with a little of the guest weren't counted."], "on HSE06": ["Our DFT code then relaxed the perfect cell and nine of the defect's structures in HSE06, on the same lattice. The perfect cell's atoms moved by up to 0.01 Å, which gained 0.01 eV, and the defect's structures were given the same moves beforehand. The valence-band top and the gap of 5.04 eV are HSE06's by our DFT code for the crystal's own cell, whose atoms were relaxed likewise, but on a k-mesh and with its symmetry kept. That narrowed the gap by 0.04 eV.", "At each structure's end our DFT code searched for a lower electronic state, with the net spin free. The atoms were held in that search, so it can miss a state that is lower only once they have moved. For the states that count it found none more than 0.03 eV lower.", "At a charge of +1 the defect was also relaxed from the structure and spin that it has in DD-RSH-CAM, which gave no clearly lower state that it holds tightly. At a charge of 0 the defect was also relaxed from the structure and spin that it has in DD-RSH-CAM, which gave no clearly lower state that it holds tightly.", "With r²SCAN, VASP also relaxed the states that are stable or nearly so in a larger supercell, of 240 atoms whose images lie 14.4 Å apart, and corrected them likewise. That changed their energies by −0.25 eV at +2, −0.15 eV at +1, −0.15 eV at 0, −0.16 eV at −1 and −0.35 eV at −2. HSE06 wasn't run in that cell, and its energies at those charges are given the same changes. A still larger cell might move a level by up to as much again, either way. Any other charge takes the change of the nearest one that was repeated.", "As the Fermi level rises through the gap, the defect's charge goes from +1 to 0, then −1, then −2. (+1/0) lies 0.73 eV above the valence-band top and 4.32 eV below the conduction-band bottom. (0/−1) lies 1.49 eV above the valence-band top and 3.56 eV below the conduction-band bottom. (−1/−2) lies 2.30 eV above the valence-band top and 2.75 eV below the conduction-band bottom.", "Counting from the valence-band top, the study from r²SCAN's energies, in HSE06's gap of 5.08 eV on r²SCAN's structure, has (+2/+1) at 0.27 eV; (+1/0) at 1.02 eV; (0/−1) at 1.73 eV; (−1/−2) at 2.54 eV.", "At a charge of 0, it has 5 N at 2.07 to 2.52 Å, where B had 4 N at 1.63 to 1.71 Å, and lies 0.3 Å off the site. At a charge of +1, with one unpaired electron and 47% of the atoms' spin on one N, it has 4 N at 2.09 to 2.34 Å, where B had 4 N at 1.63 to 1.71 Å, and lies 0.4 Å off the site. At a charge of −1, with one unpaired electron and 62% of the atoms' spin on one Au and one N, it has 4 N at 2.16 to 2.28 Å, where B had 4 N at 1.63 to 1.71 Å. At a charge of −2, it has 4 N at 2.23 to 2.37 Å, where B had 4 N at 1.63 to 1.71 Å.", "The defect's own relaxation in HSE06 gained 0.03 eV at +2, 0.03 eV at +1, 0.02 eV at 0, 0.01 eV at −1 and 0.01 eV at −2.", "At a charge of −1 the defect can capture an electron from the conduction-band bottom, which frees 2.75 eV. The atoms then move, by 2.3 amu^½ Å in mass-weighted distance, and give 0.72 eV to phonons, so the emission peaks at 2.03 eV. Of that relaxation, 0.22 eV is the correction for the cell's size, mostly for the ions' polarisation beyond it. The motion and its forces are only those within the cell. By the forces that set off that motion, the phonons' mean energy is 75 meV, and so the Huang–Rhys factor is 9.6. That makes the band 0.55 eV wide at half its height in the cold, and 0.58 eV at 300 K. The two states' parabolas cross 1.4 eV up, which is the classical barrier to capture without light. Any error in HSE06's gap passes into these energies. Stiff modes rule the phonons' mean energy, so the Huang–Rhys factor is a lower bound. This isn't the light of a transition within Au's own d or f shells, which wasn't calculated. This hybrid's light, as it's calculated here, wasn't checked against measurement.", "Where Au has a partly filled d or f shell, its levels are less sure, since its starting structures and spins come from semilocal functionals, and a hybrid too can misplace such a shell. No sure result came of the search for a distortion that traps a hole at a charge of 0, so a lower state at a charge of +1 may have been missed.", "HSE06 often makes so wide a gap too narrow, by a few tenths of an eV or, in the widest, by over 2 eV, so levels may lie further from one edge or both than is given, and one just inside the true gap may be missed.", "The search can miss holes that are trapped on separate anions, and the hybrid was given a further start for them only where its notes say so, on one choice of atoms. So a state with several holes may lie lower than any here, by some tenths of an eV or more, which would move or add levels on the valence band's side."], "on DD-RSH-CAM": ["Our DFT code then relaxed the perfect cell and seven of the defect's structures in DD-RSH-CAM, on the same lattice. The perfect cell's atoms hardly moved. The valence-band top and the gap of 5.89 eV are DD-RSH-CAM's by our DFT code for the crystal's own cell, whose atoms were relaxed likewise, but on a k-mesh and with its symmetry kept. That hardly changed the gap. DD-RSH-CAM's share of exact exchange falls from 100% at short range to 23% at long range, which is the inverse of the crystal's electronic permittivity, and is half way between at 0.3 Å.", "At each structure's end our DFT code searched for a lower electronic state, with the net spin free. The atoms were held in that search, so it can miss a state that is lower only once they have moved. For the states that count it found none more than 0.03 eV lower.", "With r²SCAN, VASP also relaxed the states that are stable or nearly so in a larger supercell, of 240 atoms whose images lie 14.4 Å apart, and corrected them likewise. That changed their energies by −0.25 eV at +2, −0.15 eV at +1, −0.15 eV at 0, −0.16 eV at −1 and −0.35 eV at −2. DD-RSH-CAM wasn't run in that cell, and its energies at those charges are given the same changes. A still larger cell might move a level by up to as much again, either way. Any other charge takes the change of the nearest one that was repeated.", "As the Fermi level rises through the gap, the defect's charge goes from +2 to +1, then 0, then −1, then −2. (+2/+1) lies 0.33 eV above the valence-band top and 5.57 eV below the conduction-band bottom. (+1/0) lies 1.27 eV above the valence-band top and 4.63 eV below the conduction-band bottom. (0/−1) lies 1.94 eV above the valence-band top and 3.95 eV below the conduction-band bottom. (−1/−2) lies 2.77 eV above the valence-band top and 3.12 eV below the conduction-band bottom.", "Counting from the valence-band top, the study from r²SCAN's energies, in HSE06's gap of 5.1 eV, has (+2/+1) at 0.27 eV; (+1/0) at 1.02 eV; (0/−1) at 1.73 eV; (−1/−2) at 2.54 eV. That puts (+2/+1) 4.82 eV, (+1/0) 4.06 eV, (0/−1) 3.36 eV and (−1/−2) 2.54 eV below HSE06's conduction-band bottom.", "At a charge of 0, with two unpaired electrons and 65% of the atoms' spin on one Au and two N, it has 4 N at 2.16 to 2.27 Å, where B had 4 N at 1.63 to 1.71 Å. At a charge of +1, with three unpaired electrons and 79% of the atoms' spin on one Au and four N, it has 4 N at 2.12 to 2.19 Å, where B had 4 N at 1.63 to 1.71 Å. At a charge of −1, with one unpaired electron and 64% of the atoms' spin on one Au and one N, it has 4 N at 2.17 to 2.29 Å, where B had 4 N at 1.63 to 1.71 Å. At a charge of +2, with two unpaired electrons and 75% of the atoms' spin on three N and one Au, it has 4 N at 2.05 to 2.18 Å, where B had 4 N at 1.63 to 1.71 Å. At a charge of −2, it has 4 N at 2.26 to 2.38 Å, where B had 4 N at 1.63 to 1.71 Å.", "The defect's own relaxation in DD-RSH-CAM gained 0.04 eV at +2, 0.01 eV at +1, 0.02 eV at 0, 0.01 eV at −1 and 0.02 eV at −2.", "At a charge of −1 the defect can capture an electron from the conduction-band bottom, which frees 3.12 eV. The atoms then move, by 2.2 amu^½ Å in mass-weighted distance, and give 0.71 eV to phonons, so the emission peaks at 2.41 eV. Of that relaxation, 0.22 eV is the correction for the cell's size, mostly for the ions' polarisation beyond it. The motion and its forces are only those within the cell. By the forces that set off that motion, the phonons' mean energy is 76 meV, and so the Huang–Rhys factor is 9.4. That makes the band 0.54 eV wide at half its height in the cold, and 0.58 eV at 300 K. The two states' parabolas cross 2.0 eV up, which is the classical barrier to capture without light. Any error in DD-RSH-CAM's gap passes into these energies. Stiff modes rule the phonons' mean energy, so the Huang–Rhys factor is a lower bound. This isn't the light of a transition within Au's own d or f shells, which wasn't calculated. This hybrid's light, as it's calculated here, wasn't checked against measurement.", "Where Au has a partly filled d or f shell, its levels are less sure, since its starting structures and spins come from semilocal functionals, and a hybrid too can misplace such a shell. No sure result came of the search for a distortion that traps a hole at a charge of 0, so a lower state at a charge of +1 may have been missed.", "The search can miss holes that are trapped on separate anions, and the hybrid was given a further start for them only where its notes say so, on one choice of atoms. So a state with several holes may lie lower than any here, by some tenths of an eV or more, which would move or add levels on the valence band's side."]}, "run_times": ["HSE06 single point, with a search for lower states, in our DFT code, 2 runs (96 atoms): 114 to 156 s each on 8 vCPUs (AMD EPYC).", "HSE06 relaxation, with a search for lower states, in our DFT code, 10 runs (96 atoms): 151 to 2,821 s each on 8 vCPUs (AMD EPYC, Intel Xeon).", "HSE06 band edges of the host in our DFT code (16 atoms): 18 s on 16 vCPUs (AMD EPYC).", "HSE06 relaxation of the host's own cell in our DFT code (16 atoms): 50 s on 8 vCPUs (AMD EPYC).", "HSE06 band edges of the host in our DFT code (16 atoms): 128 s on 8 vCPUs (Intel Xeon).", "DD-RSH-CAM single point, with a search for lower states, in our DFT code, 2 runs (96 atoms): 178 to 243 s each on 8 vCPUs (AMD EPYC, Intel Xeon).", "DD-RSH-CAM relaxation, with a search for lower states, in our DFT code, 8 runs (96 atoms): 151 to 4,077 s each on 8 vCPUs (AMD EPYC, Intel Xeon).", "DD-RSH-CAM band edges of the host in our DFT code (16 atoms): 27 s on 16 vCPUs (AMD EPYC).", "DD-RSH-CAM relaxation of the host's own cell in our DFT code (16 atoms): 93 s on 8 vCPUs (AMD EPYC).", "DD-RSH-CAM band edges of the host in our DFT code (16 atoms): 83 s on 8 vCPUs (AMD EPYC).", "HSE06 single point of a reference in our DFT code, 2 runs (1 to 12 atoms): 19 to 36 s each on 8 vCPUs (AMD EPYC).", "r²SCAN single point, with a search for lower states, in our DFT code, 6 runs (96 atoms): 30 to 190 s each on 8 vCPUs (AMD EPYC, Intel Xeon).", "r²SCAN single point of a reference in our DFT code, 2 runs (1 to 12 atoms): 3 to 6 s each on 8 vCPUs (AMD EPYC, Intel Xeon).", "G₀W₀ of the host in our DFT code (16 atoms): 20 s on 16 vCPUs (AMD EPYC).", "G₀W₀ of a doped supercell in our DFT code, 2 runs (96 atoms): 72 to 212 s each on 16 vCPUs (AMD EPYC)."]}